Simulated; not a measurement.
{"film": "amorphous InGaZnO₄ (cooled at 270 K/ps)", "defect": "one added O", "method": "Plane-wave PAW DFT in our DFT code, at the one k-point (¼, ¼, ¼) and at the film's own fixed lattice. r²SCAN found the structures, with the middle of a smooth cutoff at 330 eV in the searches and then at 540 eV. HSE06, DD-PBE0 and HISS are single points at those structures, at 510 eV. DD-PBE0 has 1/ε∞ = 0.279 of exact exchange, by the film's calculated ε∞, and HISS is a double range-separated hybrid. An even number of electrons was relaxed without spin, and then tested for a lower magnetic state in r²SCAN, but in the hybrids only at a peroxide's saddles with a narrow gap. \"HSE06, relaxed\" is no single point, but has each structure converged again in HSE06. At each charge DFT relaxed starting structures about the site. Where a first round of those gave a form of the wanted sort, with an even number of electrons, a learned potential proposed more. The lowest form of that sort was taken, which needn't be the lowest in the cell. Where hops were searched, it then settled, step by step, into any lower minimum that it reaches with its charge kept, either over less than 0.2 eV or, if that minimum is no hop away, by a way no higher than its lowest hop. The film wasn't annealed about it. At −2 the added O is an oxide ion like the rest, and is taken to be the one that is left over when all O are matched to the perfect film's sites by the least movement. At 0 two O are bonded, as a peroxide. The first starts lay within about 3.5 Å of the chosen O, and were followed wherever they relaxed to. The charge −1, which has one hole within 4.2 Å of the added O, was searched from their forms. A single hole counts as trapped if two atoms have at least 0.45 of its spin in r²SCAN, by Hirshfeld's moments. r²SCAN tends to spread a hole, and to distort the film too little about it. It may find none where a hybrid would, and the hybrids' single points may bind one too weakly. That, or a missed form, would make the correlation energy U too low. So a hole was also relaxed in HSE06 directly, with the metals pushed back from one O near the defect, and the spin set there. It began from r²SCAN's lowest minimum, or from the form with no hole, and r²SCAN's starts may include its result. In \"HSE06, relaxed\", levels and comparisons between sites take the lower of the two forms, unless that hole went over 4.2 Å away. Where it's over 0.1 eV the lower, those comparisons leave out the other methods' values that involve this charge, as a film's means always do. They leave out those values in every method where HSE06's hole didn't stay at the defect, and r²SCAN's lies over 0.2 eV above one that spread or went elsewhere. A formation energy has the Fermi level at the same method's conduction edge, counts O from ½O₂ at rest, and has Kumagai and Oba's correction for a charge's images. A level (q/q′) is the Fermi level at which those charges' lowest forms tie. Unless they say otherwise, levels are counted from the same method's conduction edge in the perfect cell, with its atoms at rest, so a positive one is in the band. The valence edge is that cell's highest filled level, and a level under it means that the holes would rather be in the band. Two charges' forms may lie at different places, and what is calculated from both then includes the energy of that move. A site that has no such form, as one that traps nothing, has no value. Two sites that lead to one form count once. Each quantity is over the sites that have it in all the methods shown, if there are at least four, and a method that lacks over a fifth of its sites isn't shown. Any groups are by the metals about the defect's anion, or for a level or a filling about the O that was taken out.", "film's_making": "The film is modelled by 8 cubic, periodic and stoichiometric cells of 168 atoms, with no surface and no hydrogen of their own. A learned potential cooled each from a melt, at 270 K/ps from 1,900 to 700 K, at no pressure. r²SCAN relaxed the cells to zero pressure, though a cube keeps a shear stress of about 1 GPa, and aged them: it put a vacancy (neutral, and +2) or a proton at each O, or a hydride beside each metal atom, relaxed, undid that and relaxed again, and kept any form that was over 0.04 eV lower with no O–O or metal–metal bond. A wider search can still find lower ones. A sputtered or ALD film isn't made so, and its structure may differ.", "known_errors": {"levels": "At 30 sites of ten such defects in three compositions, r²SCAN's search was repeated with up to twice the starts and other random shakes. Of their 55 forms, 51 kept their energy within 0.05 eV. The other four differed by 0.3 to 0.5 eV (20 to 35% of r²SCAN's mean gap), two each way, so a search can miss a lower form. In cells four times as large, relaxed again in r²SCAN at the lower cutoff and with no new search, 55 formation energies moved by 0.13 eV, and 39 levels by 0.12 (root mean squares; both about 9% of that gap). Those of charged added O, of two holes and of two trapped electrons moved by up to 0.5. At the same structures, 16 r²SCAN levels differed in VASP by 0.04 eV, and 47 formation energies by 0.08 (root mean squares; 3 and 6% of that gap). From each method's conduction edge, 27 two-electron levels of added O, and of N, F or Cl in an O's place, lay on average 0.60 eV higher in r²SCAN than in the RPA with G₀W₀'s edge, and 0.42 higher in HSE06 (20 and 14% of G₀W₀'s gap). DD-PBE0's and HISS's differed from the RPA's by 2 and 4% of it (root mean squares)."}, "lab_check": {"levels": "No energy or level of this defect in an amorphous film was compared with a measurement, so those and their trends with composition are unchecked. We found no sound measured energy of a peroxide of In, Ga or Zn. In crystals, the enthalpies of making Li₂O₂, SrO₂ and BaO₂ from their metals' oxides and O₂ were compared with measured ones, at 298 K and with r²SCAN's harmonic modes. HSE06's were too high by 0.29 eV for each added O (a root mean square; 49% of their size), which misses our bar of 0.2 eV, DD-PBE0's by 49%, HISS's by 41% and r²SCAN's by 27%. HSE06's changes between metals were off by 17% of the measured changes, within our bar of 50%. HSE06's gap of amorphous InGaZnO₄ is 21% under measured ones, and DD-PBE0's and HISS's are 8 to 9% over."}, "density_g/cm³": 5.75, "sites": "16 in 8 cells, each an O that was chosen at random, apart from its cell's others", "of_which_are_in_a_lower_form_of_their_cell,_to_which_the_defect_led,_and_needn't_be_typical": 6, "of_which_had_their_hops_searched,_and_so_could_settle_lower": 15, "mean_gap_eV": {"r²SCAN": 1.36, "HSE06": 2.48, "DD-PBE0": 3.45, "HISS": 3.38, "HSE06, relaxed": 2.54}, "sites_with_a_form_from_r²SCAN's_search,_by_charge": {"0": 16, "−1": 16, "−2": 16}, "sites_with_both_even_charges,_by_the_stablest_at_the_conduction_edge": {"r²SCAN": {"−2": 16}, "HSE06": {"−2": 16}, "DD-PBE0": {"−2": 16}, "HISS": {"−2": 16}, "HSE06, relaxed": {"−2": 16}}, "the level (0/−2) from the conduction edge, in eV": {"sites": 16, "mean": {"r²SCAN": -0.92, "HSE06": -1.07, "DD-PBE0": -1.49, "HISS": -1.47, "HSE06, relaxed": -1.1}, "standard_deviation": {"r²SCAN": 0.13, "HSE06": 0.14, "DD-PBE0": 0.15, "HISS": 0.18, "HSE06, relaxed": 0.14}, "least": {"r²SCAN": -1.14, "HSE06": -1.31, "DD-PBE0": -1.72, "HISS": -1.71, "HSE06, relaxed": -1.34}, "most": {"r²SCAN": -0.74, "HSE06": -0.85, "DD-PBE0": -1.25, "HISS": -1.16, "HSE06, relaxed": -0.87}}, "the level (0/−1) from the conduction edge, in eV": {"sites": 16, "mean": {"HSE06, relaxed": -0.8}}, "the level (−1/−2) from the conduction edge, in eV": {"sites": 16, "mean": {"HSE06, relaxed": -1.4}, "standard_deviation": {"HSE06, relaxed": 0.2}, "least": {"HSE06, relaxed": -1.91}, "most": {"HSE06, relaxed": -1.06}}, "the level (0/−2) over the valence edge, in eV": {"sites": 16, "mean": {"r²SCAN": 0.44, "HSE06": 1.41, "DD-PBE0": 1.97, "HISS": 1.9, "HSE06, relaxed": 1.43}, "standard_deviation": {"r²SCAN": 0.2, "HSE06": 0.22, "DD-PBE0": 0.22, "HISS": 0.27, "HSE06, relaxed": 0.2}, "least": {"r²SCAN": -0.01, "HSE06": 0.97, "DD-PBE0": 1.53, "HISS": 1.47, "HSE06, relaxed": 1.03}, "most": {"r²SCAN": 0.75, "DD-PBE0": 2.33, "HISS": 2.41, "HSE06, relaxed": 1.76}}, "the level (0/−1) over the valence edge, in eV": {"sites": 16, "mean": {"HSE06, relaxed": 1.73}, "most": {"HSE06, relaxed": 2.35}}, "the level (−1/−2) over the valence edge, in eV": {"sites": 16, "mean": {"HSE06, relaxed": 1.13}, "standard_deviation": {"HSE06, relaxed": 0.23}, "least": {"HSE06, relaxed": 0.49}, "most": {"HSE06, relaxed": 1.4}}, "the correlation energy U, which is the second electron's level less the first's, in eV": {"sites": 16, "mean": {"HSE06, relaxed": -0.6}, "standard_deviation": {"HSE06, relaxed": 0.4}, "least": {"HSE06, relaxed": -1.16}}, "the formation energy at charge 0, in eV": {"sites": 16, "mean": {"r²SCAN": 0.72, "HSE06": 0.9, "HISS": 0.84}, "standard_deviation": {"r²SCAN": 0.2, "HSE06": 0.21, "DD-PBE0": 0.21, "HISS": 0.24, "HSE06, relaxed": 0.21}, "least": {"HSE06": 0.54, "DD-PBE0": 0.55, "HISS": 0.49, "HSE06, relaxed": 0.52}, "most": {"r²SCAN": 1.05, "HSE06": 1.34, "DD-PBE0": 1.37, "HISS": 1.46, "HSE06, relaxed": 1.33}}, "the formation energy at charge −1, in eV": {"sites": 16, "mean": {"HSE06, relaxed": 0.08}, "most": {"HSE06, relaxed": 0.58}}, "the formation energy at charge −2, in eV": {"sites": 15, "mean": {"r²SCAN": -1.12, "HSE06": -1.25, "DD-PBE0": -2.1, "HISS": -2.13, "HSE06, relaxed": -1.33}, "standard_deviation": {"r²SCAN": 0.34, "HSE06": 0.37, "DD-PBE0": 0.38, "HISS": 0.43, "HSE06, relaxed": 0.36}, "least": {"HSE06": -1.89, "DD-PBE0": -2.74, "HSE06, relaxed": -1.97}, "most": {"r²SCAN": -0.53, "HSE06": -0.61, "DD-PBE0": -1.44}}}